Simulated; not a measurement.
{"series": "Ions by the loss of PMe3 from MMe2(PMe3), in the gas", "what_changes": "the central atom, M", "about": "These values are gathered from the members' own records, and the series may have further members that aren't given here. A pair of members is compared in the methods that have both. The methods disagree on it if two put it in opposite orders, each by more than any stated margin, and it's otherwise too close to tell if one is within that margin. Signs are counted likewise. A percentage is null where the mean size is within the margin. Agreement between methods doesn't show that they're right.", "quantities": [{"quantity": "the threshold at 0 K of dissociative ionisation, in eV", "methods_and_checks": ["A threshold is the least energy that an electron has to bring for the parts at rest, with no barrier or resonance calculated, and a negative one means that the step gives out energy. Single points in PySCF, in a triple-zeta basis with diffuse functions (quadruple zeta for CCSD(T)), on ωB97X-D3(BJ) structures, with a shared spin–orbit shift and, unless the value is vertical, zero-point energy. A member may never have been made. Each ion has the lowest form that any start reached. Other isomers weren't searched for, and may lie lower. The check that follows covers only the members that are marked as within it. On 16 measured thresholds of dissociative ionisation (of halomethanes, three hydrides and three carbonyls), ωB97M-V is off by a mean of 0.25 eV (2.1%), which passes the limit of 3% that was set beforehand, as do its trends."], "members": [{"member": "e⁻ + PdMe2(PMe3) → PdMe2⁺ + PMe3 + 2 e⁻", "ωB97M-V": 9.45, "PBE0-D3(BJ)": 9.52, "r²SCAN-D4": 9.53, "B2GP-PLYP-D3(BJ)": 9.67}, {"member": "e⁻ + PtMe2(PMe3) → PtMe2⁺ + PMe3 + 2 e⁻", "ωB97M-V": 10.04, "PBE0-D3(BJ)": 10.14, "r²SCAN-D4": 10.16, "B2GP-PLYP-D3(BJ)": 10.31}, {"member": "e⁻ + AuMe2(PMe3) → AuMe2⁺ + PMe3 + 2 e⁻", "ωB97M-V": 8.52, "PBE0-D3(BJ)": 8.59, "r²SCAN-D4": 8.62, "B2GP-PLYP-D3(BJ)": 8.54}, {"member": "e⁻ + ZnMe2(PMe3) → ZnMe2⁺ + PMe3 + 2 e⁻", "ωB97M-V": 9.29, "PBE0-D3(BJ)": 9.15, "r²SCAN-D4": 9.08, "B2GP-PLYP-D3(BJ)": 9.22}], "agreement": {"margin": 0.05, "all methods": {"on_each_member's_sign": {"agree": 4, "disagree": 0}, "on_each_pair's_order": {"agree": 6, "disagree": 0}}, "PBE0-D3(BJ) against ωB97M-V": {"on_each_member's_sign": {"agree": 4, "disagree": 0}, "on_each_pair's_order": {"agree": 6, "disagree": 0}, "mean_difference": 0.025, "mean_absolute_difference_as_percent_of_the_mean_size": 1.0, "mean_absolute_difference_in_changes_between_members_as_percent_of_their_mean_size": 15.3}, "r²SCAN-D4 against ωB97M-V": {"on_each_member's_sign": {"agree": 4, "disagree": 0}, "on_each_pair's_order": {"agree": 6, "disagree": 0}, "mean_difference": 0.0225, "mean_absolute_difference_as_percent_of_the_mean_size": 1.4, "mean_absolute_difference_in_changes_between_members_as_percent_of_their_mean_size": 21.4}, "B2GP-PLYP-D3(BJ) against ωB97M-V": {"on_each_member's_sign": {"agree": 4, "disagree": 0}, "on_each_pair's_order": {"agree": 6, "disagree": 0}, "mean_difference": 0.11, "mean_absolute_difference_as_percent_of_the_mean_size": 1.6, "mean_absolute_difference_in_changes_between_members_as_percent_of_their_mean_size": 25.8}}}, {"quantity": "the threshold at 0 K of dissociative attachment, with the electron on what remains, in eV", "methods_and_checks": ["A threshold is the least energy that an electron has to bring for the parts at rest, with no barrier or resonance calculated, and a negative one means that the step gives out energy. Single points in PySCF, in a triple-zeta basis with diffuse functions (quadruple zeta for CCSD(T)), on ωB97X-D3(BJ) structures, with a shared spin–orbit shift and, unless the value is vertical, zero-point energy. A member may never have been made. Each ion has the lowest form that any start reached. Other isomers weren't searched for, and may lie lower. Thresholds of attachment aren't checked against measurements."], "members": [{"member": "e⁻ + PdMe2(PMe3) → PdMe2⁻ + PMe3", "ωB97M-V": 0.4, "PBE0-D3(BJ)": 0.66, "r²SCAN-D4": 0.87, "B2GP-PLYP-D3(BJ)": 0.89}, {"member": "e⁻ + PtMe2(PMe3) → PtMe2⁻ + PMe3", "ωB97M-V": 0.79, "PBE0-D3(BJ)": 0.97, "r²SCAN-D4": 0.95, "B2GP-PLYP-D3(BJ)": 1.1}, {"member": "e⁻ + AuMe2(PMe3) → AuMe2⁻ + PMe3", "ωB97M-V": -1.6, "PBE0-D3(BJ)": -1.37, "r²SCAN-D4": -1.26, "B2GP-PLYP-D3(BJ)": -1.43}], "agreement": {"margin": 0.05, "all methods": {"on_each_member's_sign": {"agree": 3, "disagree": 0}, "on_each_pair's_order": {"agree": 3, "disagree": 0}}, "PBE0-D3(BJ) against ωB97M-V": {"on_each_member's_sign": {"agree": 3, "disagree": 0}, "on_each_pair's_order": {"agree": 3, "disagree": 0}, "mean_difference": 0.223, "mean_absolute_difference_as_percent_of_the_mean_size": 24.0, "mean_absolute_difference_in_changes_between_members_as_percent_of_their_mean_size": 3.3}, "r²SCAN-D4 against ωB97M-V": {"on_each_member's_sign": {"agree": 3, "disagree": 0}, "on_each_pair's_order": {"agree": 3, "disagree": 0}, "mean_difference": 0.323, "mean_absolute_difference_as_percent_of_the_mean_size": 34.8, "mean_absolute_difference_in_changes_between_members_as_percent_of_their_mean_size": 13.0}, "B2GP-PLYP-D3(BJ) against ωB97M-V": {"on_each_member's_sign": {"agree": 3, "disagree": 0}, "on_each_pair's_order": {"agree": 3, "disagree": 0}, "mean_difference": 0.323, "mean_absolute_difference_as_percent_of_the_mean_size": 34.8, "mean_absolute_difference_in_changes_between_members_as_percent_of_their_mean_size": 13.4}}}]}